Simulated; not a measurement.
{"formula": "MgZnSe2", "space_group": "Pmc2_1", "property": "Seebeck coefficient against doping and temperature", "of": {"carriers": "holes"}, "method": {"name": "Boltzmann equation at a constant relaxation time, on HSE06's bands with spin–orbit coupling, as our own script fitted them to its levels and r²SCAN's", "program": "The DFT code and BoltzTraP2 26.3.1", "known_error": "In our only tests with gaps over 1 eV in r²SCAN, on three oxides and TiCoSb, whose gaps reach 2.2 eV, it fell short of all 14 measured coefficients, typically by a third."}, "notes": ["BoltzTraP2 interpolated the bands from 122 k-points that symmetry leaves distinct, and misses further points near the edges by about 1 meV.", "Each mass is that of one parabolic band with as many holes and the same conductivity or Seebeck coefficient.", "The values without an axis are for grains of all orientations side by side.", "While one sign of carrier conducts, the coefficient depends on how the relaxation time changes with energy, and not on its length. The second set of values has scattering in proportion to the density of states, which in doped crystals missed measurements by more, nearly always falling short, and sometimes had the wrong sign.", "The highest power factor is sought among the dopings of 10¹⁷ to 10²¹ per cm³ that give the coefficient the carriers' own sign, and leave the Fermi level within 0.5 eV of the gap.", "Doping only moves the Fermi level in the static crystal's bands, which is crude at 10²¹ per cm³. Phonon drag and polarons are left out, and whether the crystal can be so doped or so heated isn't calculated.", "The remaining notes are on the crystal's structure and ground state.", "The gap in r²SCAN+rVV10 is typically 20 to 30% too narrow, by our tests."], "values": {"net_doping_per_cm3": [1e+18, 1e+19, 1e+20, 1e+21], "seebeck_coefficient_microvolt_per_K": {"300 K": [546, 350, 167, 48], "600 K": [640, 442, 250, 93], "900 K": [697, 499, 303, 132]}, "seebeck_coefficient_with_scattering_by_density_of_states_microvolt_per_K": {"300 K": [476, 284, 122, 20], "600 K": [580, 383, 195, 48], "900 K": [634, 436, 243, 76]}, "seebeck_coefficient_by_axis_microvolt_per_K": {"a": {"300 K": [536, 341, 164, 52], "600 K": [640, 442, 251, 99], "900 K": [701, 504, 309, 140]}, "b": {"300 K": [548, 351, 167, 42], "600 K": [636, 439, 245, 83], "900 K": [688, 490, 294, 120]}, "c": {"300 K": [557, 359, 171, 49], "600 K": [644, 446, 252, 95], "900 K": [699, 501, 305, 133]}}, "conductivity_over_relaxation_time_1e18_per_ohm_m_s": {"300 K": [0.025, 0.25, 2.4, 21], "600 K": [0.023, 0.23, 2.3, 20], "900 K": [0.022, 0.22, 2.1, 19]}, "conductivity_over_relaxation_time_by_axis_1e18_per_ohm_m_s": {"a": {"300 K": [0.028, 0.28, 2.6, 24], "600 K": [0.026, 0.26, 2.5, 23], "900 K": [0.024, 0.24, 2.4, 22]}, "b": {"300 K": [0.021, 0.21, 2.1, 18], "600 K": [0.02, 0.2, 2.0, 17], "900 K": [0.018, 0.18, 1.8, 15]}, "c": {"300 K": [0.024, 0.24, 2.5, 22], "600 K": [0.024, 0.24, 2.4, 21], "900 K": [0.023, 0.23, 2.2, 20]}}, "fermi_level_below_the_valence_band_top_eV": {"300 K": [-0.09, -0.03, 0.04, 0.22], "600 K": [-0.25, -0.13, 0.0, 0.21], "900 K": [-0.43, -0.25, -0.06, 0.19]}, "conductivity_mass_in_electron_masses": {"300 K": [1.1, 1.1, 1.2, 1.3], "600 K": [1.2, 1.2, 1.2, 1.4], "900 K": [1.3, 1.3, 1.3, 1.5]}, "seebeck_mass_in_electron_masses": {"300 K": [1.5, 1.5, 1.5, 1.6], "600 K": [1.6, 1.6, 1.6, 1.7], "900 K": [1.6, 1.6, 1.6, 1.7]}, "highest_power_factor_over_relaxation_time_1e10_W_per_m_K2_s": {"300 K": 7.0, "600 K": 19, "900 K": 34}, "doping_at_that_power_factor_per_cm3": {"300 K": 2e+20, "600 K": 4e+20, "900 K": 9e+20}, "seebeck_coefficient_at_that_power_factor_microvolt_per_K": {"300 K": 133, "600 K": 139, "900 K": 137}, "gap_of_these_bands_eV": 2.88}, "structure": {"cell": {"a": 4.081, "b": 7.11, "c": 6.685}, "sites": [["Mg", "2a", 0, 0.1706, 0], ["Zn", "2b", 0.5, 0.3363, 0.4994], ["Se", "2a", 0, 0.1738, 0.3841], ["Se", "2b", 0.5, 0.3436, 0.8662]], "relaxed_in": "r²SCAN+rVV10", "starting_structure": "a calculated one from the Alexandria database"}, "ground_state": {"method": "r²SCAN+rVV10", "program": "dft", "energy_above_hull_meV_per_atom": 27, "magnetic_order": "none"}, "notes_on_the_results": {"notes": ["The bands are r²SCAN's, corrected by a fit to HSE06's own levels at 40 k-points. Near the edges the fit misses a point that is left out of it by about 1 meV, on average.", "The bands have a gap of 2.88 eV, against a gap of 2.43 eV in r²SCAN with spin–orbit coupling.", "Within 0.3 eV of their top, the valence bands have maxima at Γ (one valley) and at Γ (one valley, 0.02 eV lower)."]}, "run_times": {"this_property": ["r²SCAN single point, 2 runs (8 atoms): 7 s (54 k-points) and 10 s (192 k-points) on 4 vCPUs (AMD EPYC).", "r²SCAN single point with band energies, 2 runs (8 atoms, 54 k-points): 8 s (bands at 4 k-points) and 16 s (bands at 78 k-points) on 4 vCPUs (AMD EPYC).", "r²SCAN+SOC single point with band energies, 3 runs (8 atoms, 54 k-points): from 12 s (bands at 25 k-points) to 21 s (bands at 65 k-points) on 16 vCPUs (AMD EPYC), summing to 53 s.", "r²SCAN+SOC single point with band energies, 3 runs (8 atoms, 54 k-points): from 21 s (bands at 4 k-points) to 29 s (bands at 10 k-points) on 4 vCPUs (AMD EPYC), summing to 73 s.", "Gaussian-process model of a hybrid's correction to the bands, 3 runs: 1 to 2 s each on 4 vCPUs (Intel Xeon), summing to 5 s.", "HSE06+SOC single point with band energies, 2 runs (8 atoms, 24 k-points, light settings): 1.8 min (bands at 12 k-points) and 2.6 min (bands at 18 k-points) on 16 vCPUs (AMD EPYC).", "BoltzTraP2, band interpolation and Boltzmann transport (8 atoms, 16 bands, 122 irreducible k-points): 12 s on 4 vCPUs (Intel Xeon).", "BoltzTraP2, band interpolation and search for valleys (8 atoms, 16 bands, 122 irreducible k-points): 8 s on 4 vCPUs (Intel Xeon).", "Together these used 93 vCPU-minutes."]}}